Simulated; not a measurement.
{"formula": "Bi2SbS4I", "space_group": "C2/m", "property": "band gap", "method": {"name": "HSE06, without phonons or spin–orbit coupling, but for the values that name the coupling", "program": "dft", "known_error": "In our tests on 56 compounds of Tl, Pb or Bi, HSE06 without spin–orbit coupling missed the measured gap by 0.5 eV on average, and was usually too wide."}, "notes": ["HSE06's band edges were sought on its k-mesh, at points where the ground state's bands lie at or near their edges, and where its own levels pointed to a narrower gap. So a place that symmetry doesn't fix is usually taken from those bands, and is only rough.", "The change that spin–orbit coupling makes to the gap is from HSE06 made self-consistent with it.", "The gap with the coupling is the one to compare with measurement.", "In our tests on 16 gaps under 4 eV, HSE06 with the coupling was 0.2 eV narrower than measured on average, and it can be 1 eV narrower in an ionic crystal.", "Coordinates of k are in the reciprocal axes of the conventional cell.", "The remaining notes are on the crystal's structure and ground state.", "The ground state's two gaps alone don't show whether spin–orbit coupling has inverted the bands."], "caution": "Some of these results are doubtful; see the notes after them.", "structure": {"cell": {"a": 12.906, "b": 3.971, "c": 9.054, "beta": 114.21}, "sites": [["Bi", "4i", 0.2152, 0, 0.7481], ["Sb", "2a", 0, 0, 0], ["S", "4i", 0.1665, 0, 0.3101], ["S", "4i", 0.3741, 0, 0.0593], ["I", "2d", 0, 0.5, 0.5]], "relaxed_in": "r²SCAN+rVV10", "starting_structure": "a calculated one from the Alexandria database"}, "values": {"band_gap_eV": 0.77, "gap_type": "indirect", "valence_top_at": "near k = (0.02, 0.23, 0.49)", "conduction_bottom_at": "zone-boundary point k = (1, 0, −0.5)", "least_direct_gap_eV": 1.2, "least_direct_gap_at": "near k = (0.99, 0, −0.12)", "band_gap_with_spin_orbit_eV": 0.43, "least_direct_gap_with_spin_orbit_eV": 0.8}, "ground_state": {"method": "r²SCAN+rVV10", "program": "dft", "energy_above_hull_meV_per_atom": 47, "band_gap_eV": 0.47, "band_gap_with_spin_orbit_eV": 0.15, "magnetic_order": "none"}, "notes_on_the_results": {"notes": ["In so narrow a gap the coupling may have inverted the bands, which this calculation doesn't check."]}, "run_times": {"this_property": ["HSE06 single point with band energies, 3 runs (8 atoms): from 9 s (54 k-points, bands at 9 k-points) to 38 s (81 k-points, bands at 10 k-points) on 16 vCPUs, summing to 61 s.", "HSE06+SOC single point with band energies, 2 runs (8 atoms, 54 k-points): 73 s (bands at 4 k-points) and 2.9 min (bands at 5 k-points) on 16 vCPUs.", "Together these used 82 vCPU-minutes."]}}